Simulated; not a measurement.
{"formula": "Mn(HSO4)2", "space_group": "P2_1/c", "property": "relaxed structure and formation energy", "method": {"name": "r²SCAN+U (U = 1.7 eV on Mn)", "program": "dft", "known_error": "On oxides and halides with a U in our tests, it missed measured formation enthalpies by 0.03 eV per atom and volumes by 1% on average. Its competing phases and elements may have used any of our builds. Put on one zero, their energies agreed within 0.13 meV per atom in nine of ten, but about one magnetic run in fifty ended in another state."}, "notes": ["A learned potential took the relaxation's first steps, and DFT finished it. No distortion of lower symmetry was looked for, except any that an order of spins or orbitals brings, so the crystal may be unstable against one.", "The hull is built from a list of measured and predicted phases of these elements, in the same method. Most of those were relaxed by a learned potential and then loosely by DFT, which in a few left the potential's cell as it was.", "The energies of the metals with a U, and of O₂, F₂ and Cl₂, each have a shift that is fitted to measured formation enthalpies.", "A label such as O1 counts that element's sites, in the structure's order.", "The formation energy is relative to Mn's fitted energy, H₂ molecules, orthorhombic S₈ and O₂'s fitted energy.", "Our list of phases has no other structure of this formula, so none was compared.", "In our tests on oxides of divalent Mn or Ni, the gap in r²SCAN with a U was mostly too narrow, by up to 1.8 eV.", "r²SCAN+U can choose the wrong magnetic order, or give one to a crystal that really has none."], "values": {"formation_energy_eV_per_atom": -1.554, "energy_above_hull_meV_per_atom": 0, "band_gap_eV": 5.24, "gap_is_direct": false, "least_direct_gap_eV": 5.4, "density_g_per_cm3": 2.63, "volume_Å3_per_atom": 12.11, "magnetic_order": "antiferromagnetic", "kind_of_order_is_decided_in_this_method": true, "net_moment_μB_per_formula_unit": 0.0, "dimensions_of_bonding": 3, "is_polar": false, "nearest_neighbours_Å": {"H–O": 0.99, "S–O": 1.45, "Mn–O": 2.15}, "neighbours": {"Mn": "6 O (4 at 2.15 and 2 at 2.20 Å) [MnO₆ octahedron, angles 85 to 95°]", "H": "1 O at 0.99 Å, facing 1 O at 1.73 Å (O–H···O 160°)", "S": "4 O at 1.45 to 1.56 Å", "O1, O2 and O4": "1 S at 1.45 to 1.47 Å and 1 Mn at 2.15 to 2.20 Å (S–O–Mn 137 to 140°)", "O3": "1 H at 0.99 Å and 1 S at 1.56 Å"}, "lowest_mixture_of_other_formulas": [{"formula": "Mn(H2SO4)2(HSO4)2", "space_group": "P2_1/c", "share_of_atoms": 0.692, "formation_energy_eV_per_atom": -1.417, "structure_is_from": "the Materials Project"}, {"formula": "MnSO4", "space_group": "Cmcm", "share_of_atoms": 0.308, "formation_energy_eV_per_atom": -1.848, "structure_is_from": "the Materials Project"}], "energy_above_that_mixture_meV_per_atom": -4}, "measured": ["Measured: density 2.389 g/cm³ (298 K, pycnometry).", "Measured: formation enthalpy -458 kcal/mol (298 K, solution calorimetry)."], "structure": {"cell": {"a": 5.043, "b": 8.433, "c": 8.273, "beta": 116.54}, "sites": [["Mn", "2a", 0, 0, 0], ["H", "4e", 0.4341, 0.0166, 0.6514], ["S", "4e", 0.3367, 0.6788, 0.2751], ["O", "4e", 0.0841, 0.6254, 0.3008], ["O", "4e", 0.3055, 0.6549, 0.7171], ["O", "4e", 0.3342, 0.5871, 0.1104], ["O", "4e", 0.38, 0.1507, 0.0682]], "relaxed_in": "r²SCAN+U (U = 1.7 eV on Mn)", "before_relaxation": {"source": "a calculated one from the Materials Project", "space_group": "P2_1/c", "cell": {"a": 5.139, "b": 8.462, "c": 8.52, "beta": 116.82}, "sites": [["Mn", "2a", 0, 0, 0], ["H", "4e", 0.4358, 0.0181, 0.6563], ["S", "4e", 0.3382, 0.6781, 0.2778], ["O", "4e", 0.0932, 0.6248, 0.3069], ["O", "4e", 0.3038, 0.6552, 0.7196], ["O", "4e", 0.3294, 0.585, 0.1153], ["O", "4e", 0.3772, 0.1515, 0.0709]]}}, "notes_on_the_results": {"notes": ["Through its 6 O, Mn shares corners with 6 S. Through its 4 O, S shares corners with 3 Mn.", "Occupations of the d shells' natural orbitals, out of 1 for each spin, with U = 1.7 eV on Mn: Mn, majority 1.00 × 3, 0.99 × 2 and minority 0.08, 0.07, 0.02 × 3.", "The band gap is indirect, from the zone-boundary point k = (0.5, 0.5, 0) to Γ. The least direct gap lies at Γ. Here k is in the reciprocal axes of the conventional cell."]}, "run_times": {"relaxation_and_ground_state": ["The learned potential PET-OMat, first guess at the structure, which DFT may not use (26 atoms): 10 s on 4 vCPUs (AMD EPYC).", "r²SCAN+U single point, 10 runs (spin-polarised): from 6 s (26 atoms, 36 k-points, light settings) to 29 s (26 atoms, 144 k-points) on 16 vCPUs (AMD EPYC), summing to 2.3 min.", "r²SCAN+U relaxation (26 atoms, 36 k-points, spin-polarised, 9 steps): 25 s on 16 vCPUs (AMD EPYC).", "r²SCAN+U single point with band energies, 2 runs (26 atoms, 144 k-points, spin-polarised): 33 s (bands at 41 k-points) and 54 s (bands at 168 k-points) on 16 vCPUs (AMD EPYC).", "Together these used 68 vCPU-minutes."]}}